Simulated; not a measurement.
{"formula": "CaY3Mn4Si4", "space_group": "P4mm", "property": "magnetocrystalline anisotropy and orbital moments", "method": {"name": "r²SCAN with spin–orbit coupling, in the projected form, by second variation, summed by tetrahedra, without the spins' canting", "program": "dft", "known_error": "On 20 ferromagnetic metals in our tests, given their measured structures and orders, it had the measured easy direction for 16 and the anisotropy constant within a factor of two for 10, but another order can reverse its sign. r²SCAN has no unique form for spins that can tilt. On 60 random magnets with small cells, in the DFT code but with smearing, older PAW data and coarser k-meshes, the spin–orbit part in its multicollinear form, which we trust less, differed from the projected form's by a median of 21%, and had the other sign for 6."}, "notes": ["These values belong to the calculated collinear order, which may well not be the real one, and another order would have others.", "The anisotropy is for 0 K, and includes the dipolar energy. We haven't tested the orbital moments against measurements.", "The remaining notes are on the crystal's structure and ground state.", "r²SCAN can give a metal moments that are too large, or that the real one lacks, and can choose the wrong order.", "r²SCAN's large moments on Mn made several metals' volumes over 5% too large in our tests."], "values": {"anisotropy_constant_MJ_per_m3": 0.34, "anisotropy_energy_meV_per_magnetic_atom": 0.13, "easy_axis": "c", "direction_is_clear_of_the_k_point_error": true, "orbital_moments_μB": {"spins along c": {"Mn1": 0.008, "Mn2": 0.009}, "spins along a": {"Mn1": 0.012, "Mn2": 0.01}}}, "structure": {"cell": {"a": 4.051, "c": 14.335}, "sites": [["Ca", "1a", 0, 0, 0], ["Y", "1a", 0, 0, 0.503], ["Y", "1b", 0.5, 0.5, 0.1612], ["Y", "1b", 0.5, 0.5, 0.6568], ["Mn", "2c", 0.5, 0, 0.331], ["Mn", "2c", 0.5, 0, 0.8283], ["Si", "1a", 0, 0, 0.2217], ["Si", "1a", 0, 0, 0.7179], ["Si", "1b", 0.5, 0.5, 0.4405], ["Si", "1b", 0.5, 0.5, 0.935]], "relaxed_in": "r²SCAN", "starting_structure": "a calculated one, made by putting other elements into a structure from the Materials Project or the Crystallography Open Database and relaxing it with the learned potential PET-OMat"}, "ground_state": {"method": "r²SCAN", "program": "dft", "energy_above_hull_meV_per_atom": 22, "magnetic_order": "antiferromagnetic"}, "notes_on_the_results": {"notes": ["In the calculated order, spins are opposed in all of the Mn1–Mn1 pairs at 2.86 Å and in all of the Mn2–Mn2 pairs at 2.86 Å. An element's sites are numbered as they come in the structure. The real crystal's pattern can be another.", "Spin–orbit coupling is added to the collinear state by second variation. In r²SCAN the spin moments within atomic spheres are Mn1 ±3.60, Mn2 ±3.62 μB.", "The easy axis is c. Spins at right angles to it, along a, cost 0.126 meV per magnetic atom more, so K = 0.343 MJ/m³, to within about 0.021 from the k-points and how they are summed.", "In meV per magnetic atom, the energy along a less that along c is made of +0.044 from spin–orbit coupling in second variation with smearing, +0.015 from removing the smearing and +0.067 from the dipolar fields between the atoms (without a sample's shape). Half the change in each element's spin–orbit energy is Ca +0.000, Y +0.020, Mn +0.022, Si +0.001. That splits what two elements cause together equally between them, and would add up to the first part if second order were exact.", "Orbital moments are means over a site's atoms, projected on orthogonalised (Löwdin) atomic orbitals, in second variation, and positive where parallel to the atom's spin.", "The dipolar part is summed over the spin density of the run without spin–orbit coupling. It leaves out each atom's field on itself, taking an atom to be all the points that lie nearest to it. With touching spheres as the atoms, it would be +0.066 meV per magnetic atom, in place of +0.067.", "In its projected form, r²SCAN sees the spin density only along the direction that is being tested, so a tilt of the spins away from that direction has no exchange field. Symmetry lets the spins cant when they lie along some of these directions. The projected form leaves out the energy of that canting, which can exceed the whole anisotropy, and reverse its sign.", "The finest k-mesh has 1,944 points. The directions' energies are summed on it by tetrahedra, which have no smearing but converge more slowly with the k-mesh. The density, the spin and orbital moments and the elements' shares have a Gaussian smearing of 0.1 eV. The PAW data and the cutoff, of 528 eV, are the defaults of the DFT code."]}, "run_times": {"this_property": ["r²SCAN single point (12 atoms, 243 k-points, spin-polarised): 1.9 min on 4 vCPUs (Intel Xeon).", "NumPy and SciPy, dipolar sum over the spin density: 13 s on 4 vCPUs (Intel Xeon).", "r²SCAN single point with force-theorem magnetic anisotropy, continued from the converged state (12 atoms, 243 k-points, 1,944-point k-mesh for the non-self-consistent bands, spin-polarised): 18 min on 4 vCPUs (Intel Xeon).", "Together these used 82 vCPU-minutes."]}}